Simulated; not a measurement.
{"reaction": "[Co(HO₂)₂(H₂O)₃] + HO₂⁻ ⇌ [Co(HO₂)₃(H₂O)₃]⁻", "what": "Binding of HO₂⁻, to give Co(II) with 3 × peroxide, at a net charge of −1", "ligand": {"name": "peroxide", "as_a_neutral_molecule": "H₂O₂", "SMILES_without_its_movable_protons,_and_with_its_donors_numbered": "[O-:1][O-:2]"}, "about": "An equilibrium in water at 25 °C and infinite dilution, of the sort that decides what wet etches, cleans and polishes dissolve and keep in solution. A complex here has one central atom, and is given in its lowest form found, with whatever number of bound waters that has. Ions and ligands are crossed to fill series, so many of these species would really precipitate, polymerise or react further, or form too slowly to be seen, and none of that is considered.", "series": ["Binding of HO₂⁻, to give M(II) with 3 × peroxide, at a net charge of −1", "Binding of L, with a charge of −1, to give Co(II) with 3 × L, at a net charge of −1", "Binding of HO₂⁻, to give Co(II) with n × peroxide, at a net charge of +2 − n"], "method": {"solvent": "There are two models of the water, both inside a continuum. The fuller one gives each solute 12 explicit outer waters, beyond any that are bound to its centre. The other has no outer waters. The continuum has no hydrogen bonds, and hydrates small or highly charged ions too weakly, so without outer waters a reaction that neutralises charge is often too favourable by many powers of ten.", "structures": "The learned potential OrbMol-v2, with a cheap continuum and corrections from DFT, searched the number of bound waters, the donors, the protons' places, the shape and the conformation. The lowest forms were then relaxed in B3LYP-D4 by PySCF, in C-PCM water with SMD's radii, with def2-SVP on H to F, def2-TZVP on heavier atoms (less the main groups' f functions), and diffuse functions on N, chalcogens and halogens. They were ranked by their free energy in ωB97M-V, the main method, less 8 kJ/mol for each bound water, which is our estimate of its gain from outer waters. The lowest was given outer waters, as were any close second and any likely form with one or two more bound waters, which may last only among outer ones. The lowest of those was then taken, by that method and the potential's vibrations, or by DFT's own where those were in doubt. It's used in every method. The model with no outer waters uses the form from which that cluster was begun, which needn't be its own lowest. Except under its clusters, a species is described below as it is with no outer waters.", "outer_waters": "The learned potential searched about 250 arrangements of the outer waters on that form, and B3LYP-D4 relaxed the whole of the likeliest cluster in which the solute keeps its protons and ligands. Its vibrations are from one-sided differences of DFT's forces, less the potential's estimate of their anharmonic error. A solute X has the chemical potential of X(H₂O)₁₂, less that of (H₂O)₁₂ at a twelfth of the liquid's concentration. One minimum so stands for the liquid's many arrangements. Bound waters may come off as it relaxes, which leaves more than 12 outer ones, and those further ones are subtracted at water's own chemical potential. The solute's conformation isn't searched again among the waters, so it may keep an inner hydrogen bond that they would really open. A free ligand, or an ion with only water's ligands, usually has the mean of two or three independent searches. Any CCSD(T) value with outer waters is ωB97M-V's, plus what CCSD(T) changes in the reaction without them, in which each proton is for this counted as H₃O⁺ less H₂O. There is none if a species has another form among the waters.", "free_energies": "All methods share the terms for nuclear motion: a rigid rotor with B3LYP-D4's unscaled harmonic vibrations, from differences of its forces, with Grimme's free-rotor entropy for modes under about 100 cm⁻¹. Small imaginary wavenumbers, which waters' nearly free turns often give, count as real. The terms include the spin's multiplicity and the symmetry number, which for a complex and its clusters is that of its donors on the nearest ideal polyhedron, halved if it's chiral and its ligand isn't. A linear complex has the whole molecule's, if that is larger. Other forms, conformers and orbital degeneracy aren't counted. Solutes are at 1 mol/L, and water is the pure liquid.", "stand_ins": "So it searched again, with a closed-shell element standing in for the centre, for the forms and outer waters of [Co(HO₂)₃(H₂O)₃]⁻. DFT relaxed both results with the real element, and the second was taken if it was clearly lower or a new form.", "energies": "Final energies are single points by PySCF, in the def2-TZVPD basis with density fitting, in SMD's continuum of water at 25 °C, with SMD18's radii for Br and I and at least 2 Å for each metal. Elements past Kr have def2's scalar-relativistic core potentials, and there is no other relativity, no spin–orbit coupling and no counterpoise correction. The second continuum is C-PCM, with 1.2 times the van der Waals radii (1.32 Å for H, and at least 2.4 Å for metals) and no surface tensions. The values in a vacuum are on the same structures. There most ions with two or more negative charges don't bind their last electrons, which only the basis holds in. Open shells are unrestricted. Several fillings of the centre's open shell were tried where its levels lie close.", "water": "With outer waters, a water molecule's chemical potential is the step from (H₂O)₁₂ to (H₂O)₁₃, by the means of about 16 searches of each. Without them, it's that of one molecule in the continuum, at 55.34 mol/L.", "properties": "Charges, spins and Wiberg's bond orders are of ωB97M-V's orbitals in SMD, in intrinsic atomic orbitals that are built on the free atoms' Hartree–Fock orbitals. The frontier levels are that calculation's too, where the lowest empty one is often a diffuse state, and the dipole is about the centre of mass.", "tests": "Of 464 species that were searched again with twice the starts, 13 came out over 14 kJ/mol lower with outer waters, which is 2.5 powers of ten in a constant, and 13 as much higher. The largest fall was 25 kJ/mol. Of 925 searches of outer waters on ions that had several, 1 ended over 25 kJ/mol above their middle one, or the lower of two. Such a stray is left out, but wouldn't be noticed in a complex with a ligand, which nearly always has only one. In 189 reactions with no outer waters, ωB97M-V/def2-QZVPPD was 2.9 kJ/mol from the main method on average (4.2% of their free energies' mean size). In 189 reactions with no outer waters, ωB97M-V by Psi4 was 0.9 kJ/mol from the main method on average (1.3% of their free energies' mean size).", "runs": "The runs below include those on rival forms, whose warnings needn't apply to the forms that are used."}, "results": [{"model": "with 12 outer waters", "equation": "[Co(HO₂)₂(H₂O)₃] + HO₂⁻ ⇌ [Co(HO₂)₃(H₂O)₃]⁻", "known_error": "Against 553 binding constants that were measured, or follow from measured constants, ωB97M-V's values with 12 outer waters were 2.5 powers of ten off on average (50% of their mean size), with a mean error of +1.8. The other methods' average misses were: PBE0-D3(BJ) 3.3, r²SCAN-D4 2.9, CCSD(T) 2.5 (on 131). Between like-charged cases that differ only in the ion or the ligand, the 2741 changes were off by 67% of their measured mean size, and 92% of the 1754 of a power of ten or more had the right sign. Within one oxidation state, the 2708 changes were off by 67% of their measured mean size, and 92% of the 1736 of a power of ten or more had the right sign. The check of ωB97M-V, whose marks were 2 powers of ten, 50% and 85%, was missed. For the 172 with a ligand that we class, like this one, as binding by two donors, the mean error was +2.3, with a standard deviation of 1.8. For the 16 with this case's charges, the mean error was −0.1, with a standard deviation of 2.0. For the 52 with this ion, the mean error was +2.8, with a standard deviation of 2.4. Too few have this ligand to give an error for those.", "scatter": "Independent searches of one solute's outer waters scatter by about 6 kJ/mol, which here is a standard deviation of about 1.5 in the value.", "log₁₀ K of binding": {"ωB97M-V": 5.6, "PBE0-D3(BJ)": 3.4, "r²SCAN-D4": 4.2}, "agreement": "The 3 methods agree in sign, and span 2.2, or 39% of ωB97M-V's value. They share the structures and the model of the water, whose errors aren't in that spread."}, {"model": "with no outer waters", "equation": "[Co(HO₂)₂(H₂O)₃] + HO₂⁻ ⇌ [Co(HO₂)₃(H₂O)₃]⁻", "known_error": "Against 553 binding constants that were measured, or follow from measured constants, ωB97M-V's values with no outer waters were 9.3 powers of ten off on average (185% of their mean size), with a mean error of +9.3. The other methods' average misses were: PBE0-D3(BJ) 10.0, r²SCAN-D4 10.1, LC-ωPBE-D3(BJ) 10.4, CCSD(T) 9.1 (on 188). Between like-charged cases that differ only in the ion or the ligand, the 2741 changes were off by 121% of their measured mean size, and 93% of the 1754 of a power of ten or more had the right sign. Within one oxidation state, the 2708 changes were off by 120% of their measured mean size, and 93% of the 1736 of a power of ten or more had the right sign. The check of ωB97M-V, whose marks were 2 powers of ten, 50% and 85%, was missed. For the 172 with a ligand that we class, like this one, as binding by two donors, the mean error was +9.8, with a standard deviation of 4.6. For the 16 with this case's charges, the mean error was +8.7, with a standard deviation of 4.2. For the 52 with this ion, the mean error was +7.8, with a standard deviation of 5.1. Too few have this ligand to give an error for those.", "log₁₀ K of binding": {"ωB97M-V": 6.1, "PBE0-D3(BJ)": 4.8, "r²SCAN-D4": 6.4, "LC-ωPBE-D3(BJ)": 3.8}, "agreement": "The 4 methods agree in sign, and span 2.6, or 43% of ωB97M-V's value. They share the structures and the model of the water, whose errors aren't in that spread.", "in_another_continuum": {"ωB97M-V in C-PCM": 9.6}}], "free_energy's_parts_kJ_per_mol": {"ωB97M-V energy in a vacuum": -234.6, "ωB97M-V SMD solvation": 146.0, "B3LYP-D4 nuclear motion, with spin and symmetry": 53.7, "total with no outer waters": -34.9, "ωB97M-V change to the model with outer waters": 2.8, "total with 12 outer waters": -32.1}, "species": [{"species": "[Co(HO₂)₂(H₂O)₃]", "spin": "quartet", "spins_tried": ["quartet"], "ωB97M-V_⟨S²⟩": 3.757, "coordination_number": 5, "shape": "trigonal bipyramidal", "opposite_each_other": ["H₂O and H₂O"], "bonds_to_the_centre": [{"donor": "O of HO₂", "B3LYP-D4_lengths_Å": [1.924, 1.927], "ωB97M-V_bond_orders": [0.35, 0.35]}, {"donor": "H₂O", "B3LYP-D4_lengths_Å": [2.074, 2.207, 2.208], "ωB97M-V_bond_orders": [0.17, 0.13, 0.13]}], "ωB97M-V_charges_e": {"Co": 1.36, "HO₂, on average": -0.75, "H₂O, on average": 0.05}, "ωB97M-V_spin_on_the_centre": 2.71, "the_ligands'_movable_protons_are_on": {"O": 2}, "most_positive_proton": {"on": "O", "ωB97M-V_charge_e": 0.439, "B3LYP-D4_bond_length_Å": 0.971}, "ωB97M-V_levels_eV": {"highest filled": -8.963, "lowest empty": 0.704}, "ωB97M-V_dipole_D": 5.34, "ωB97M-V_SMD_solvation_energy_kJ_per_mol": -137.7, "B3LYP-D4_zero_point_energy_kJ_per_mol": 279.1, "symmetry_number": 2, "searched": {"relaxations by the learned potential": 704, "constitutions ranked by DFT": 99, "forms that DFT began to relax": 24}, "other_forms": [{"form": "[Co(HO₂)₂(H₂O)₄]", "spin": "quartet", "shape": "octahedral", "donors": {"O of HO₂": 2, "H₂O": 4}, "the_ligands'_movable_protons_are_on": {"O": 2}, "free_energy_above_it_with_no_outer_waters_kJ_per_mol": {"ωB97M-V": 4.4, "PBE0-D3(BJ)": 14.2, "r²SCAN-D4": 14.9, "LC-ωPBE-D3(BJ)": 16.8}}, {"form": "[Co(HO₂)₂(H₂O)₂]", "spin": "quartet", "shape": "tetrahedral", "donors": {"O of HO₂": 2, "H₂O": 2}, "the_ligands'_movable_protons_are_on": {"O": 2}, "free_energy_above_it_with_no_outer_waters_kJ_per_mol": {"ωB97M-V": 9.3, "PBE0-D3(BJ)": 8.8, "r²SCAN-D4": 20.3, "LC-ωPBE-D3(BJ)": 6.9}}], "forms_compared_with_outer_waters": {"about": "Each is from its own search, and as DFT left it. Their free energies are by ωB97M-V and the learned potential's vibrations, and are unsure by about 10 kJ/mol. ", "forms": [{"form": "[Co(HO₂)₂(H₂O)₃]", "spin": "quartet", "shape": "trigonal bipyramidal", "donors": {"O of HO₂": 2, "H₂O": 3}, "the_ligands'_movable_protons_are_on": {"O": 2}, "free_energy_kJ_per_mol": 0}, {"form": "[Co(HO₂)₂(H₂O)₄]", "spin": "quartet", "shape": "octahedral", "donors": {"O of HO₂": 2, "H₂O": 4}, "the_ligands'_movable_protons_are_on": {"O": 2}, "free_energy_kJ_per_mol": 1}]}, "its_clusters_with_outer_waters": [{"hydrogen_bonds_given_to_the_outer_waters": 6, "hydrogen_bonds_taken_from_them": 7, "ωB97M-V_charge_on_them_e": -0.03, "B3LYP-D4_bonds_to_the_centre_Å": {"O of HO₂": [1.947, 1.955], "H₂O": [2.052, 2.164, 2.269]}, "ωB97M-V_chemical_potential_less_that_with_no_outer_waters_kJ_per_mol": -26.4}]}, {"species": "HO₂⁻", "spin": "singlet", "the_ligands'_movable_protons_are_on": {"O": 1}, "most_positive_proton": {"on": "O", "ωB97M-V_charge_e": 0.394, "B3LYP-D4_bond_length_Å": 0.971}, "ωB97M-V_most_negative_donor's_charge_e": -0.85, "ωB97M-V_levels_eV": {"highest filled": -8.121, "lowest empty": 1.699}, "ωB97M-V_dipole_D": 3.72, "ωB97M-V_SMD_solvation_energy_kJ_per_mol": -365.7, "B3LYP-D4_zero_point_energy_kJ_per_mol": 34.9, "symmetry_number": 1, "searched": {"relaxations by the learned potential": 88, "constitutions ranked by DFT": 1, "forms that DFT began to relax": 3}, "its_clusters_with_outer_waters": [{"hydrogen_bonds_given_to_the_outer_waters": 1, "hydrogen_bonds_taken_from_them": 5, "ωB97M-V_charge_on_them_e": -0.4, "ωB97M-V_chemical_potential_less_that_with_no_outer_waters_kJ_per_mol": -34.4}, {"hydrogen_bonds_given_to_the_outer_waters": 1, "hydrogen_bonds_taken_from_them": 5, "ωB97M-V_charge_on_them_e": -0.4, "ωB97M-V_chemical_potential_less_that_with_no_outer_waters_kJ_per_mol": -32.3}, {"hydrogen_bonds_given_to_the_outer_waters": 1, "hydrogen_bonds_taken_from_them": 4, "ωB97M-V_charge_on_them_e": -0.36, "ωB97M-V_chemical_potential_less_that_with_no_outer_waters_kJ_per_mol": -36.6}]}, {"species": "[Co(HO₂)₃(H₂O)₃]⁻", "spin": "quartet", "spins_tried": ["quartet"], "ωB97M-V_⟨S²⟩": 3.757, "coordination_number": 6, "shape": "octahedral", "opposite_each_other": ["H₂O and H₂O", "H₂O and O of HO₂", "O of HO₂ and O of HO₂"], "bonds_to_the_centre": [{"donor": "O of HO₂", "B3LYP-D4_lengths_Å": [1.986, 1.999, 2.099], "ωB97M-V_bond_orders": [0.28, 0.28, 0.21]}, {"donor": "H₂O", "B3LYP-D4_lengths_Å": [2.251, 2.264, 2.269], "ωB97M-V_bond_orders": [0.12, 0.11, 0.11]}], "ωB97M-V_charges_e": {"Co": 1.35, "HO₂, on average": -0.8, "H₂O, on average": 0.02}, "ωB97M-V_spin_on_the_centre": 2.73, "the_ligands'_movable_protons_are_on": {"O": 3}, "most_positive_proton": {"on": "O", "ωB97M-V_charge_e": 0.42, "B3LYP-D4_bond_length_Å": 0.969}, "ωB97M-V_levels_eV": {"highest filled": -8.178, "lowest empty": 0.827}, "ωB97M-V_dipole_D": 6.28, "ωB97M-V_SMD_solvation_energy_kJ_per_mol": -357.4, "B3LYP-D4_zero_point_energy_kJ_per_mol": 324.7, "symmetry_number": 2, "searched": {"relaxations by the learned potential": 1540, "constitutions ranked by DFT": 144, "forms that DFT began to relax": 37}, "other_forms": [{"form": "[Co(HO₂)₃(H₂O)₂]⁻", "spin": "quartet", "shape": "trigonal bipyramidal", "donors": {"O of HO₂": 3, "H₂O": 2}, "the_ligands'_movable_protons_are_on": {"O": 3}, "free_energy_above_it_with_no_outer_waters_kJ_per_mol": {"ωB97M-V": -11.3, "PBE0-D3(BJ)": -22.7, "r²SCAN-D4": -25.4, "LC-ωPBE-D3(BJ)": -25.8}}, {"form": "[Co(HO₂)₃(H₂O)]⁻", "spin": "quartet", "shape": "tetrahedral", "donors": {"O of HO₂": 3, "H₂O": 1}, "the_ligands'_movable_protons_are_on": {"O": 3}, "free_energy_above_it_with_no_outer_waters_kJ_per_mol": {"ωB97M-V": -8.4, "PBE0-D3(BJ)": -23.1, "r²SCAN-D4": -18.9, "LC-ωPBE-D3(BJ)": -30.1}}], "B3LYP-D4_harmonic_wavenumbers_cm⁻¹": "51 66 80 93 103 124 139 156 164 180 193 199 205 229 232 247 266 273 302 308 324 339 392 399 418 423 459 471 486 638 747 790 866 870 886 908 1274 1304 1416 1575 1581 1583 3193 3407 3502 3576 3672 3745 3810 3811 3811", "B3LYP-D4_atoms_Å": "Co 0.000 0.000 0.000; O -1.778 -0.471 -0.748; O -2.031 0.306 -1.973; O 0.700 -1.933 0.425; O 1.470 -2.447 -0.715; O 1.964 -0.216 1.973; O 1.644 0.721 0.879; O 0.852 -0.209 -2.073; O -0.624 2.115 -0.512; O -0.812 -0.019 2.119; H 1.593 0.381 -2.279; H -1.254 1.819 -1.207; H 0.073 -0.105 2.531; H 0.935 -3.204 -1.010; H -1.274 0.056 -2.536; H 1.715 -1.075 1.528; H 0.058 2.618 -0.983; H 1.254 -1.084 -1.852; H -1.274 -0.841 2.341", "forms_compared_with_outer_waters": {"about": "Each is from its own search, and as DFT left it. Their free energies are by ωB97M-V and the learned potential's vibrations, and are unsure by about 10 kJ/mol. ", "forms": [{"form": "[Co(HO₂)₃(H₂O)₃]⁻", "spin": "quartet", "shape": "octahedral", "donors": {"O of HO₂": 3, "H₂O": 3}, "the_ligands'_movable_protons_are_on": {"O": 3}, "free_energy_kJ_per_mol": 0}, {"form": "[Co(HO₂)₃(H₂O)₂]⁻", "spin": "quartet", "shape": "trigonal bipyramidal", "donors": {"O of HO₂": 3, "H₂O": 2}, "the_ligands'_movable_protons_are_on": {"O": 3}, "free_energy_kJ_per_mol": 2}]}, "its_clusters_with_outer_waters": [{"hydrogen_bonds_given_to_the_outer_waters": 5, "hydrogen_bonds_taken_from_them": 8, "ωB97M-V_charge_on_them_e": -0.34, "B3LYP-D4_bonds_to_the_centre_Å": {"O of HO₂": [2.06, 2.06, 2.077], "H₂O": [2.171, 2.201, 2.235]}, "ωB97M-V_chemical_potential_less_that_with_no_outer_waters_kJ_per_mol": -58.0}], "the_first_cluster's_B3LYP-D4_atoms_Å": "Co 0.000 0.000 0.000; O -1.808 -0.205 -0.964; O -1.803 0.538 -2.224; O 0.251 -2.046 0.258; O 0.599 -2.713 -0.994; O 1.718 0.069 2.427; O 1.687 0.551 1.046; O 0.872 -0.201 -2.011; O -0.321 2.142 -0.548; O -0.922 0.172 1.957; H 1.719 0.271 -2.204; H -0.940 2.019 -1.294; H -0.127 0.020 2.510; H -0.293 -2.841 -1.414; H -0.922 0.294 -2.583; H 1.969 -0.885 2.325; H 0.478 2.613 -0.910; H 1.066 -1.161 -1.972; H -1.621 -0.473 2.225; O 2.047 3.112 1.547; H 2.849 3.180 2.085; H 1.922 2.128 1.372; O 1.943 3.434 -1.213; H 2.167 3.437 -0.254; H 2.485 2.713 -1.607; O -3.914 0.512 0.544; H -3.133 0.319 -0.044; H -3.638 1.262 1.115; O 3.990 -0.104 -0.104; H 3.139 0.131 0.373; H 3.881 -1.055 -0.325; O 3.458 -2.845 -0.558; H 3.205 -2.914 0.389; H 2.588 -2.849 -1.000; O 2.178 -2.564 1.892; H 1.920 -3.224 2.552; H 1.379 -2.449 1.272; O -3.236 2.579 2.376; H -3.140 2.086 3.204; H -2.341 2.962 2.209; O -1.892 -3.463 0.972; H -2.301 -3.522 0.091; H -1.060 -2.940 0.779; O -0.831 3.707 1.619; H -0.757 3.179 0.788; H 0.067 3.628 1.990; O 3.192 1.199 -2.274; H 3.799 1.145 -3.027; H 3.631 0.716 -1.514; O -3.098 -1.433 2.383; H -2.766 -2.205 1.862; H -3.523 -0.836 1.724; O -1.986 -2.681 -1.819; H -1.988 -1.721 -1.509; H -2.204 -2.657 -2.762"}], "run_times": ["a search by a learned potential (OrbMol-v2, with a cheap continuum), with single points by B3LYP-D4 in C-PCM water in PySCF, 4 runs (3 to 19 atoms): 18 to 1,085 s each on 8 vCPUs (AMD EPYC).", "relaxation of the likeliest forms by B3LYP-D4 in C-PCM water, in PySCF, 10 runs (16 to 19 atoms): 294 to 1,675 s each on 8 vCPUs (AMD EPYC, Intel Xeon).", "a search by a learned potential (OrbMol-v2, with a cheap continuum), with single points and forces by B3LYP-D4 in C-PCM water in PySCF, 2 runs (19 atoms): 553 to 761 s each on 8 vCPUs (AMD EPYC).", "relaxation of the likeliest forms by B3LYP-D4 in C-PCM water, in PySCF, 2 runs (3 atoms): 17 to 31 s each on 4 vCPUs (AMD EPYC).", "vibrations by B3LYP-D4 in C-PCM water, in PySCF, 2 runs (3 atoms): 5 to 7 s each on 4 vCPUs (AMD EPYC).", "def2-TZVPD single points in PySCF, in four functionals in SMD water, and in ωB97M-V also in C-PCM and a vacuum, 20 runs (3 to 19 atoms): 11 to 1,346 s each on 4 vCPUs (AMD EPYC, Intel Xeon).", "vibrations by B3LYP-D4 in C-PCM water, in PySCF, 6 runs (13 to 19 atoms): 180 to 455 s each on 16 vCPUs (AMD EPYC).", "a search of outer waters by a learned potential (OrbMol-v2, with a cheap continuum), 7 runs (39 to 55 atoms): 526 to 1,187 s each on 32 vCPUs (AMD EPYC, Intel Xeon).", "relaxation with outer waters by B3LYP-D4 in C-PCM water, in PySCF, 9 runs (39 to 55 atoms): 289 to 2,231 s each on 16 vCPUs (AMD EPYC, Intel Xeon).", "def2-TZVPD single points in PySCF, in three functionals in SMD water, 2 runs (55 atoms): 971 to 1,066 s each on 32 vCPUs (AMD EPYC, Intel Xeon).", "def2-TZVPD single points in PySCF, in three functionals in SMD water, 2 runs (52 atoms): 1,558 to 2,028 s each on 16 vCPUs (AMD EPYC, Intel Xeon).", "vibrations with outer waters by B3LYP-D4 in C-PCM water, in PySCF, 10 runs (39 to 55 atoms): 663 to 2,244 s each on 32 vCPUs (AMD EPYC, Intel Xeon).", "def2-TZVPD single points in PySCF, in three functionals in SMD water, 3 runs (39 atoms): 1,070 to 1,214 s each on 8 vCPUs (AMD EPYC).", "a search by a learned potential (OrbMol-v2, with a cheap continuum), with single points by B3LYP-D4 in C-PCM water in PySCF, 2 runs (19 atoms): 471 to 495 s each on 16 vCPUs (AMD EPYC).", "a search by a learned potential (OrbMol-v2, with a cheap continuum), with single points and forces by B3LYP-D4 in C-PCM water in PySCF, 2 runs (19 atoms): 437 to 516 s each on 16 vCPUs (Intel Xeon).", "a search by a learned potential (OrbMol-v2, with a cheap continuum and a closed-shell stand-in for the centre), with single points by B3LYP-D4 in C-PCM water in PySCF (19 atoms): 361 s on 16 vCPUs (Intel Xeon).", "a search by a learned potential (OrbMol-v2, with a cheap continuum and a closed-shell stand-in for the centre), with single points and forces by B3LYP-D4 in C-PCM water in PySCF, 2 runs (19 atoms): 503 to 512 s each on 16 vCPUs (AMD EPYC).", "a search of outer waters by a learned potential (OrbMol-v2, with a cheap continuum), with a closed-shell stand-in for the centre, 2 runs (52 to 55 atoms): 864 to 1,113 s each on 32 vCPUs (Intel Xeon)."]}